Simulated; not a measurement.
{"film": "amorphous In–Zn oxide (In:Zn = 1:1)", "defect": "one H in an oxygen vacancy", "method": "Plane-wave PAW DFT in VASP 6.6.1, with the potentials In_d, Ga_d_GW, Zn, O and H, at 450 eV, in a periodic amorphous cell of about 72 metal atoms, made self-consistent at the one k-point (¼, ¼, ¼). Each run begins with a rough one in PBEsol, which in a charged cell gives a BRMIX warning, as it starts from neutral atoms. Every run is a single point at a structure that r²SCAN relaxed in our DFT code, in a cell that a learned potential had quenched. A defect's structure is a minimum from a search about one site. It needn't be the lowest there, nor its charge the stable one. The cell has one defect for about 100 O, and a uniform background cancels any charge. Its O are matched to the perfect film's by the least movement, which also names any vacant site, and a distance from the defect is from the nearest of that site and its H. r²SCAN and LAK are meta-GGAs, and HSE06 is a screened hybrid. A quadrupole coupling, as NMR sees it, is C_Q = eQV_zz/h, where V_zz is the largest principal value in size of the electric field gradient at the nucleus, with the atoms at rest and no spin. η is that tensor's asymmetry, from 0 to 1, and near 1 the sign of C_Q means little. Q is 2.85783 for ²H, −25.58 for ¹⁷O, 772 for ¹¹⁵In, 107 for ⁷¹Ga and 122 for ⁶⁷Zn, in mb (Pyykkö, Mol. Phys. 116, 1328, 2018), the last good to 8%. The cores are frozen, so their polarisation is left out. The atoms described are any H, any hydroxyl's O, the nearest metal to any H on metal and, where electrons are trapped, the nearby metal or pair of metals whose spheres gain most s electrons in r²SCAN. Beside an H, those must also match the metals that hold the electrons in our DFT code. If that leaves no O or no metal, the most changed one is added, which is that within 4 Å whose 1s level the defect moves most, up or down. In, Ga and Zn count as bonded to O within 2.65, 2.35 and 2.5 Å, and to H within 2.45, 2.2 and 2.25, and H to O within 1.3.", "film's_making": "The film is modelled by 7 cubic, periodic and stoichiometric cells of 162 atoms, with no surface and no hydrogen of their own. A learned potential cooled each from a melt, at 10 K/ps from 1,900 to 700 K, at no pressure. 5 more of this film's cells were dropped for beginning to crystallise. r²SCAN relaxed the cells to zero pressure, though a cube keeps a shear stress of about 1 GPa, and aged them: it put a vacancy (neutral, and +2) or a proton at each O, or a hydride beside each metal atom, relaxed, undid that and relaxed again, and kept any form that was over 0.04 eV lower with no O–O or metal–metal bond. A wider search can still find lower ones. A sputtered or ALD film isn't made so, and its structure may differ.", "known_errors": "Against PySCF's r²SCAN with all electrons in 11 small molecules, the gradients at In, Ga and Zn were on average 10 to 12% too small with the usual potentials, and 2 to 4% with semicore ones, which free the next s and p shells. With either they were about 4% too small at O, and 3% too large at H. In four cells of amorphous InGaZnO₄, semicore potentials raised In's by 10%, Ga's by 9% and Zn's by 4%. No value here is corrected for that. In five defects' cells with the usual potentials, a cutoff of 600 eV or four k-points moved an element's in r²SCAN by under 1% on average. No larger cell was tried, and no second code has repeated a film.", "lab_check": "Against seven measured couplings of Zn, Ga and O in crystalline oxides and hydroxides, r²SCAN's median miss was 20%, which misses our bar of 15%, LAK's 20% and HSE06's 18%. r²SCAN's were 20 to 26% too small at three Ga, 43% at the one Zn, and up to 17% too large at three O. With semicore potentials, which we tried afterwards, its median miss was 18%. We found none at In or H, or in a film.", "series": "Quadrupole couplings: single H atoms in oxygen vacancies in amorphous In–Zn oxide (In:Zn = 1:1)", "cell": {"name": "cell 3, site 123", "atoms_with_no_defect": "In36 Zn36 O90", "side_Å": 12.68, "film's_density_g/cm³": 6.32}, "charge": "+1", "hydrogen_is": "H on metal", "metals_about_the_vacant_site_in_the_perfect_film": "InZn3", "atoms_within_4_Å_of_the_defect_or_described_below,_by_their_numbers_in_this_cell,_xyz_in_Å": "the vacant site: -0.25 0.06 -0.04; H 161: 0.00 0.00 0.00; Zn 62: 1.09 1.29 -0.47; Zn 40: 0.77 -0.51 1.57; Zn 49: -0.39 -2.09 -0.40; In 19: -1.55 1.71 1.21; O 120: 0.48 2.49 1.03; O 118: -0.80 0.32 2.68; O 76: 2.41 -1.29 0.53; O 112: 0.92 -1.81 -1.99; O 82: 0.21 -2.36 1.66; Zn 38: -3.16 -0.31 -0.79; O 132: -3.08 0.34 1.01; O 83: -2.34 -2.08 -0.66; O 100: 2.70 0.65 -1.38; O 103: 0.73 2.42 -2.04; O 98: -1.87 2.93 -0.50; O 125: -2.62 0.69 -2.37; In 27: -1.25 2.25 -2.54; O 114: 2.08 0.04 2.90; In 18: 2.96 -1.51 -1.43; In 28: -2.74 -0.58 2.88; O 136: -0.26 0.46 -3.94; O 91: 0.28 -3.97 -0.40", "nuclei": [{"nucleus": "²H of atom 161", "is": "an H on metal", "neighbours_(and_how_many_O_each_metal_has)": "Zn at 1.75 Å (3 O), Zn at 1.82 Å (4 O), Zn at 2.17 Å (4 O); nearest O at 2.74 and 2.79 Å", "C_Q_MHz": {"r²SCAN": 0.025, "LAK": 0.026, "HSE06": 0.027}, "η": {"r²SCAN": 0.87, "LAK": 0.88, "HSE06": 0.9}}, {"nucleus": "¹⁷O of atom 82", "is": "the most changed O within 4 Å", "neighbours_(and_how_many_O_each_metal_has)": "Zn at 1.94 Å (4 O), In at 2.05 Å (5 O), Zn at 2.16 Å (4 O), In at 2.23 Å (6 O)", "from_the_defect_Å": 2.89, "in_the_perfect_film": "Zn at 1.93 Å (5 O), In at 1.99 Å (5 O), In at 2.11 Å (6 O)", "moved_from_there_Å": 0.28, "in_the_perfect_film_in_r²SCAN": {"C_Q_MHz": 4.29, "η": 0.45}, "C_Q_MHz": {"r²SCAN": -3.74, "LAK": -3.59, "HSE06": -3.9}, "η": {"r²SCAN": 0.77, "LAK": 0.79, "HSE06": 0.79}}, {"nucleus": "⁶⁷Zn of atom 62", "is": "the nearest metal to an H on metal", "neighbours": "O at 1.96, 1.97 and 2.01 Å; H at 1.75 Å; nearest metal Zn at 2.74 Å", "from_the_defect_Å": 1.75, "in_the_perfect_film": "O at 1.98, 1.98, 2.00 and 2.04 Å; nearest metal Zn at 2.85 Å", "moved_from_there_Å": 0.14, "in_the_perfect_film_in_r²SCAN": {"C_Q_MHz": 17.5, "η": 1.0}, "C_Q_MHz": {"r²SCAN": 24.8, "LAK": 25.1, "HSE06": 25.3}, "η": {"r²SCAN": 0.62, "LAK": 0.62, "HSE06": 0.64}}], "other_atoms_within_4_Å": {"columns": "the atom (and its neighbours), its distance from the defect in Å, C_Q in MHz in the perfect film in r²SCAN, the same here in r²SCAN, LAK and HSE06, and η here in r²SCAN", "rows": ["Zn 40 (4 O and 1 H, was 5 O) 1.82 9.1 12.1 12.3 12.1 0.79", "Zn 49 (4 O and 1 H, was 4 O) 2.17 17.9 -13.5 -13.8 -13.9 0.85", "In 19 (5 O, was 6 O) 2.44 -109 189 189 201 0.69", "O 120 (In2Zn2) 2.74 -2.33 2.52 2.42 -2.59 0.97", "O 118 (In2Zn2) 2.78 -3.28 -2.21 -2.08 -2.32 0.82", "O 76 (In3Zn) 2.79 2.46 2.39 2.30 2.46 0.98", "O 112 (InZn3) 2.85 -2.02 1.98 1.87 2.08 0.90", "Zn 38 (4 O) 3.03 22.4 19.8 20.1 20.1 0.54", "O 132 (In2Zn, was In2Zn2) 3.03 2.51 3.81 3.48 4.05 0.39", "O 83 (InZn3, was In2Zn2) 3.06 1.52 1.96 1.85 2.05 0.68", "O 100 (InZn3) 3.10 1.92 2.38 2.38 2.34 0.02", "O 103 (InZn3) 3.25 -2.49 -2.25 -2.07 -2.44 0.84", "O 98 (In3Zn) 3.32 -1.93 -1.98 -1.90 -2.10 0.81", "O 125 (In2Zn2) 3.38 2.16 3.23 2.98 3.42 0.41", "In 27 (6 O) 3.47 266 219 218 229 0.81", "O 114 (InZn3) 3.57 -3.04 -2.93 -2.83 -3.07 0.93", "In 18 (5 O) 3.62 -288 -312 -311 -328 0.15", "In 28 (5 O) 3.89 142 166 164 178 0.60", "O 136 (In3Zn) 3.92 1.95 2.14 2.01 2.20 0.74", "O 91 (InZn4) 4.00 3.09 2.79 2.71 2.81 0.20"]}, "run_times": ["r²SCAN ground state, with core levels and field gradients, in VASP, 2 runs (162 atoms): 647 to 786 s each on 16 vCPUs (AMD EPYC, Intel Xeon).", "LAK ground state, with core levels and field gradients, in VASP (162 atoms): 780 s on 16 vCPUs (AMD EPYC).", "HSE06 ground state, with core levels and field gradients, in VASP (162 atoms): 2,808 s on 16 vCPUs (AMD EPYC)."]}